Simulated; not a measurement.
{"formula": "NbNi3Al2", "space_group": "P4/mmm", "property": "electric field gradients and quadrupole couplings", "method": {"name": "r²SCAN", "program": "our DFT code", "known_error": "In our tests on 74 crystals, 83 quadrupole couplings of various elements lay typically 10% from the measured ones, and within 25% four times in five, though small ones can be far off."}, "notes": ["The gradients are for atoms at rest. Vzz is the tensor's principal value of largest size. A coupling is the size of eQVzz/h, for the isotope's tabulated quadrupole moment Q (Stone, IAEA, INDC(NDS)-0833, 2021). A site's number counts its element's sites in the structure's order."], "caution": "Some of these results are doubtful; see the notes after them.", "values": {"sites": {"Nb": {"Vzz_1e21_V_per_m2": -2.32, "asymmetry": 0.0, "isotope": "93Nb", "quadrupole_coupling_size_MHz": 17.9, "highest_NQR_line_MHz": 2.99}, "Ni1": {"Vzz_1e21_V_per_m2": 0.63, "asymmetry": 0.0, "isotope": "61Ni", "quadrupole_coupling_size_MHz": 2.45, "highest_NQR_line_MHz": 1.23}, "Ni2": {"Vzz_1e21_V_per_m2": 0.08, "asymmetry": 0.0, "isotope": "61Ni", "quadrupole_coupling_size_MHz": 0.329, "highest_NQR_line_MHz": 0.164}, "Al": {"Vzz_1e21_V_per_m2": 0.14, "asymmetry": 0.0, "Vzz_axis": "along c", "isotope": "27Al", "quadrupole_coupling_size_MHz": 0.506, "highest_NQR_line_MHz": 0.152}}}, "structure": {"cell": {"a": 2.821, "c": 9.413}, "sites": [["Nb", "1a", 0, 0, 0], ["Ni", "1d", 0.5, 0.5, 0.5], ["Ni", "2h", 0.5, 0.5, 0.1963], ["Al", "2g", 0, 0, 0.3448]], "relaxed_in": "r²SCAN", "starting_structure": "a calculated one from the Alexandria database"}, "ground_state": {"method": "r²SCAN", "program": "our DFT code", "energy_above_hull_meV_per_atom": 25, "magnetic_order": "none"}, "notes_on_the_results": {"notes": ["By Löwdin's projections, Al's p orbital along the axis of Vzz holds 0.88 electrons, and the two across it 0.83 each on average. These counts move charge from anions to cations, so they compare only between sites with like neighbours, and to about 0.03 electron. In our tests an imbalance of under 0.2 electron followed the gradient poorly.", "The gradient at Ni1 and Ni2 is less sure than the known error says. In our repeats of gradients over 0.3 × 10²¹ V/m² that passed our other checks, our DFT code's and VASP's sizes differed by over a quarter at 17 of 48 sites of Ni and 12 of 44 of Ir, against 4% of all others.", "At Nb, Ni1 and Ni2, a coarser mesh of k-points may change the gradient by up to a quarter, or by 0.04 × 10²¹ V/m² where it is small."]}, "run_times": {"this_property": ["Our DFT code, r²SCAN single point with electric field gradients (6 atoms, 5,292 k-points): 15 s on 16 vCPUs (AMD EPYC).", "Our DFT code, r²SCAN single point with electric field gradients (6 atoms, 2,420 k-points): 20 s on 4 vCPUs (AMD EPYC).", "Our DFT code, r²SCAN single point (6 atoms, 1,176 k-points): 18 s on 4 vCPUs (AMD EPYC).", "Together these used 6.5 vCPU-minutes."]}}